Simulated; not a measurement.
{"formula": "Sc4Ru7Ge6", "space_group": "Im-3m", "property": "shifts of the vibrations at Γ with pressure", "method": {"name": "harmonic modes at Γ, from force constants by perturbation theory in r²SCAN, in cells with 2% less and more volume, with the shape and atoms relaxed", "program": "The DFT code, with our own scripts for the modes and their slopes", "known_error": "In our only test on a metal, Sb, the slope was nearly twice the measured one, while in 14 insulators without moments, half of 62 measured slopes, all under 10 cm⁻¹ per GPa, were met within 0.4."}, "notes": ["A Grüneisen parameter is −d ln ν/d ln V, and a slope is that times the frequency over the bulk modulus, both at zero pressure and 0 K.", "In our tests, two codes' Grüneisen parameters differed by up to 0.15 for lines above 170 cm⁻¹, and mostly by up to 0.4 for those from 90 to 150, and none under 90 was compared. For a line near 90 cm⁻¹ that pressure softens fast, they were −5.9 and −4.4.", "In our tests on 20 non-magnetic metals in r²SCAN, 1.5 times the k-points along each axis changed the highest line's Grüneisen parameter by 3% or less in 18, and by 10 and 14% in the other two.", "The k-points can move a metal's low modes far: in our tests a denser mesh raised one by half in one metal, and made a large imaginary one real in another."], "caution": "Some of these results are doubtful; see the notes after them.", "structure": {"cell": {"a": 8.11}, "sites": [["Sc", "8c", 0.25, 0.25, 0.25], ["Ru", "2a", 0, 0, 0], ["Ru", "12d", 0.25, 0, 0.5], ["Ge", "12e", 0.3104, 0, 0]], "relaxed_in": "r²SCAN", "starting_structure": "a calculated one from the Materials Project"}, "values": {"highest_mode_slope_cm-1_per_GPa": 3.0, "highest_mode_gruneisen_parameter": 1.9, "least_gruneisen_parameter_of_modes_from_50_cm-1": 1.1, "modes": [{"frequency_cm-1": 82, "symmetry": "T1u", "allowed_in": "infrared", "gruneisen_parameter": 1.2, "slope_cm-1_per_GPa": 0.6, "kinetic_energy_and_motion": "Ru 36%, Ge 36%, Sc 28%"}, {"frequency_cm-1": 113, "symmetry": "T2u", "allowed_in": "neither Raman nor infrared", "gruneisen_parameter": 2.0, "slope_cm-1_per_GPa": 1.3, "kinetic_energy_and_motion": "Sc 50%, Ge 33%, Ru 17%"}, {"frequency_cm-1": 127, "symmetry": "T1g", "allowed_in": "neither Raman nor infrared", "gruneisen_parameter": 1.1, "slope_cm-1_per_GPa": 0.8, "kinetic_energy_and_motion": "Ru 80%, Ge 20%"}, {"frequency_cm-1": 137, "symmetry": "T2g", "allowed_in": "Raman", "gruneisen_parameter": 2.1, "slope_cm-1_per_GPa": 1.7, "kinetic_energy_and_motion": "Ru 89%"}, {"frequency_cm-1": 142, "symmetry": "T2u", "allowed_in": "neither Raman nor infrared", "gruneisen_parameter": 2.2, "slope_cm-1_per_GPa": 1.8, "kinetic_energy_and_motion": "Ru 75%, Ge 24%"}, {"frequency_cm-1": 153, "symmetry": "Eg", "allowed_in": "Raman", "gruneisen_parameter": 2.4, "slope_cm-1_per_GPa": 2.1, "kinetic_energy_and_motion": "Ge 54%, Ru 46%"}, {"frequency_cm-1": 156, "symmetry": "T1u", "allowed_in": "infrared", "gruneisen_parameter": 2.3, "slope_cm-1_per_GPa": 2.0, "kinetic_energy_and_motion": "Ru 54%, Sc 39%"}, {"frequency_cm-1": 173, "symmetry": "A2u", "allowed_in": "neither Raman nor infrared", "gruneisen_parameter": 2.37, "slope_cm-1_per_GPa": 2.3, "kinetic_energy_and_motion": "Sc 100%"}, {"frequency_cm-1": 180, "symmetry": "T1u", "allowed_in": "infrared", "gruneisen_parameter": 2.56, "slope_cm-1_per_GPa": 2.6, "kinetic_energy_and_motion": "Ru 49%, Sc 44%"}, {"frequency_cm-1": 196, "symmetry": "T1g", "allowed_in": "neither Raman nor infrared", "gruneisen_parameter": 1.78, "slope_cm-1_per_GPa": 2.0, "kinetic_energy_and_motion": "Ge 80%, Ru 20%; stretches Ru–Ge"}, {"frequency_cm-1": 198, "symmetry": "Eu", "allowed_in": "neither Raman nor infrared", "gruneisen_parameter": 2.21, "slope_cm-1_per_GPa": 2.5, "kinetic_energy_and_motion": "Sc 100%"}, {"frequency_cm-1": 199, "symmetry": "T2g", "allowed_in": "Raman", "gruneisen_parameter": 1.77, "slope_cm-1_per_GPa": 2.0, "kinetic_energy_and_motion": "Ge 89%; stretches Ru–Ge"}, {"frequency_cm-1": 201, "symmetry": "T1u", "allowed_in": "infrared", "gruneisen_parameter": 2.56, "slope_cm-1_per_GPa": 3.0, "kinetic_energy_and_motion": "Sc 57%, Ru 26%, Ge 17%"}, {"frequency_cm-1": 222, "symmetry": "A2g", "allowed_in": "neither Raman nor infrared", "gruneisen_parameter": 1.41, "slope_cm-1_per_GPa": 1.8, "kinetic_energy_and_motion": "Ru 100%; stretches Ru–Ge"}, {"frequency_cm-1": 229, "symmetry": "T1u", "allowed_in": "infrared", "gruneisen_parameter": 2.38, "slope_cm-1_per_GPa": 3.1, "kinetic_energy_and_motion": "Ge 63%, Ru 33%; stretches Ru–Ge"}, {"frequency_cm-1": 239, "symmetry": "T2u", "allowed_in": "neither Raman nor infrared", "gruneisen_parameter": 2.14, "slope_cm-1_per_GPa": 2.9, "kinetic_energy_and_motion": "Sc 48%, Ge 43%"}, {"frequency_cm-1": 246, "symmetry": "A1g", "allowed_in": "Raman", "gruneisen_parameter": 1.91, "slope_cm-1_per_GPa": 2.7, "kinetic_energy_and_motion": "Ge 100%; stretches Ru–Ge"}, {"frequency_cm-1": 272, "symmetry": "T1u", "allowed_in": "infrared", "gruneisen_parameter": 1.82, "slope_cm-1_per_GPa": 2.8, "kinetic_energy_and_motion": "Ru 48%, Ge 37%; stretches Ru–Ge"}, {"frequency_cm-1": 280, "symmetry": "Eg", "allowed_in": "Raman", "gruneisen_parameter": 1.9, "slope_cm-1_per_GPa": 3.0, "kinetic_energy_and_motion": "Ru 54%, Ge 46%; stretches Ru–Ge"}], "bulk_modulus_GPa": 174}, "ground_state": {"method": "r²SCAN", "program": "dft", "energy_above_hull_meV_per_atom": 12, "magnetic_order": "none"}, "notes_on_the_results": {"notes": ["If it's really a metal, free electrons largely hide the infrared lines.", "A separate calculation of its harmonic spectrum, by frozen waves, found no imaginary mode at its own wavevectors."]}, "run_times": {"this_property": ["r²SCAN relaxation in a fixed cell, 3 runs (17 atoms, 7×7×7 k-mesh): from 9 s (1 step) to 13 s (3 steps) on 16 vCPUs, summing to 34 s.", "r²SCAN DFPT Γ-point phonons with their ground state, 3 runs (17 atoms, 7×7×7 k-mesh): 27 to 52 min each on 16 vCPUs, summing to 1.8 h.", "Together these used 29 vCPU-hours."]}}